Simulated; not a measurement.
{"formula": "Cu2HgSiSe2S2", "space_group": "Fmm2", "property": "point defect", "of": {"defect": "N on Se's site"}, "method": {"name": "DD-RSH-CAM supercell at one k-point, with the atoms held where r²SCAN left them after a search in PBEsol, and corrected for its size", "program": "VASP 6.6.1, with our DFT code for the band gap and the permittivities, and pydefect 0.10.1 for the correction", "known_error": "Four deep acceptors' levels were 0.4 to 1.2 eV deeper than measured."}, "notes": ["Those differ slightly, which adds to the error of any difference between the runs, and can by itself fail a check.", "Charges from +1 to −1 were calculated, in a supercell of 48 atoms whose images lie 10.3 Å apart. There, at one mean-value k-point, away from Γ, VASP relaxed nine defect structures with PBEsol, and then, with r²SCAN, the best at each charge that the defect held. A relaxation stops, often at its first step in the second functional, once it is predicted to gain under 4 meV more in the first or 8 meV in the second, and that gain is counted. One that runs out of steps may have up to 50 meV left. The size correction (after Kumagai and Oba) uses a static permittivity of 10.9 to 17.2 by axis, from our DFT code's perturbation theory with r²SCAN. That functional gives this crystal a direct gap of only 0.53 eV, so the permittivity is a rough one, from a coarse k-mesh that avoids the points of high symmetry.", "Only the nearest neighbours are listed, so longer bonds may be left out.", "The remaining notes are on the crystal's structure and ground state.", "r²SCAN puts Cu's and Ag's filled d levels too high, so such a compound's gap is typically 0.6 to 1.1 eV too narrow, and can close."], "caution": "Some of these results are doubtful; see the notes after them.", "structure": {"cell": {"a": 7.92, "b": 7.962, "c": 10.574}, "sites": [["Cu", "8b", 0.25, 0.25, 0], ["Hg", "4a", 0, 0, 0.2376], ["Si", "4a", 0, 0, 0.7272], ["Se", "8c", 0, 0.2195, 0.8681], ["S", "8d", 0.2167, 0, 0.6043]], "relaxed_in": "r²SCAN", "starting_structure": "a calculated one from the Open Quantum Materials Database"}, "values": {"host_band_gap_eV": 1.71, "stable_charges": [0, -1], "further_charges_may_be_stable": true, "transition_levels": [{"charges": "0/-1", "above_valence_band_eV": 0.93, "below_conduction_band_eV": 0.77}]}, "ground_state": {"method": "r²SCAN", "program": "our DFT code", "energy_above_hull_meV_per_atom": 23, "magnetic_order": "none"}, "notes_on_the_results": {"notes": ["VASP then ran DD-RSH-CAM on three of the defect's structures and on the perfect cell, with the atoms held. Those are the states that were stable in r²SCAN or might become so, and the hybrid hasn't tested any other charge. The valence-band top is the perfect cell's highest level, moved by r²SCAN's step from its k-point to the true top, and the gap of 1.7 eV is DD-RSH-CAM's by our DFT code. These values leave out spin–orbit coupling, which hardly changes the ground state's gap. DD-RSH-CAM's share of exact exchange falls from 100% at short range to 10% at long range, which is the inverse of the crystal's electronic permittivity, and is half way between at 0.4 Å. In our tests DD-RSH-CAM gives Cu₂O its measured gap, but makes those of CuCl, CuBr and CuI 0.5 to 0.8 eV too wide.", "As the Fermi level rises through the gap, the defect's charge goes from 0 to −1. (0/−1) lies 0.93 eV above the valence-band top and 0.77 eV below the conduction-band bottom. No positive state was found to be stable in the gap (but no starting structure put a second hole into the first one's distortion).", "Counting from the valence-band top, the study from r²SCAN's energies, in HSE06's gap of 1.3 eV, has (0/−1) at 0.44 eV. That puts (0/−1) 0.87 eV below HSE06's conduction-band bottom. That study's energy at a charge of 0 isn't plain r²SCAN's, whose self-interaction tends to spread a carrier. The trapped hole's energy is taken from its orbital, as calculated in the same structure without that carrier.", "At a charge of −1, it has 1 Si at 1.69 Å, 2 Cu at 1.99 Å and 1 Hg at 2.23 Å, where Se had 1 Si at 2.30 Å, 2 Cu at 2.43 Å and 1 Hg at 2.63 Å, and lies 0.3 Å off the site. At a charge of 0, with one unpaired electron and 68% of the atoms' spin on one Cu, it has 1 Si at 1.70 Å, 2 Cu at 1.92 Å and 1 Hg at 2.38 Å, where Se had 1 Si at 2.30 Å, 2 Cu at 2.43 Å and 1 Hg at 2.63 Å, and lies 0.4 Å off the site, and 2 Cu atoms have moved 0.9 Å towards the defect's site.", "At a charge of −1, DD-RSH-CAM leaves a force of 0.8 eV/Å, net of any in the perfect cell, on an atom, so that state might gain up to some tenths of an eV by relaxing. With self-interaction taken out, the study in r²SCAN traps a hole 0.44 eV from the valence-band top, at a charge of 0. Methods can differ by half an eV or more on such a carrier, even on one structure."]}, "run_times": {"this_property": ["Our DFT code, r²SCAN DFPT permittivity and Born charges with their ground state (8 atoms, 245 k-points, further k-points of its own for the field's response): 72 s on 16 vCPUs (AMD EPYC).", "Our DFT code, RPA@r²SCAN dielectric matrix at one q-point with its ground state (8 atoms, 4 k-points, 695 empty bands, 150 eV screening cutoff): 20 s on 16 vCPUs (AMD EPYC).", "Our DFT code, DD-RSH-CAM single point (8 atoms, 5×5×5 k-mesh): 85 s on 16 vCPUs (AMD EPYC).", "Our DFT code, DD-RSH-CAM's screened stand-in single point with band energies (8 atoms, 5×5×5 k-mesh, bands at 2 k-points): 1.8 min on 16 vCPUs (AMD EPYC).", "Our DFT code, r²SCAN single point (8 atoms, 4×4×4 k-mesh): 5 s on 4 vCPUs (AMD EPYC).", "Our DFT code, HSE06 single point with band energies (8 atoms, 5×5×5 k-mesh, bands at 2 k-points): 83 s on 16 vCPUs (AMD EPYC).", "Our DFT code, r²SCAN single point with band energies (8 atoms, 5×5×5 k-mesh, bands at 4 k-points): 11 s on 4 vCPUs (AMD EPYC).", "Our DFT code, r²SCAN DFPT permittivity and Born charges with their ground state (8 atoms, 4×4×4 k-mesh): 7.1 min on 4 vCPUs (AMD EPYC).", "Our DFT code, r²SCAN DFPT Γ-point phonons with their ground state (8 atoms, 4×4×4 k-mesh): 27 s on 16 vCPUs (AMD EPYC).", "pydefect, finite-size charge corrections, 12 runs: 2 to 4 s each on 4 vCPUs (AMD EPYC), summing to 28 s.", "Its runs, timed or not, include those on the perfect crystal, and the semilocal search for the defect's structures."]}}